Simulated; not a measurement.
{"formula": "K2LiCuH4", "space_group": "Fddd", "property": "band gap", "method": {"name": "HSE06, without phonons or spin–orbit coupling, but for the values that name the coupling", "program": "dft", "known_error": "In our tests on 80 compounds of Cu or Ag, HSE06 missed the measured gap by 0.35 eV on average, and was usually too narrow."}, "notes": ["HSE06's band edges were sought on its k-mesh, at points where the ground state's bands lie at or near their edges, and where its own levels pointed to a narrower gap. So a place that symmetry doesn't fix is usually taken from those bands, and is only rough.", "Coordinates of k are in the reciprocal axes of the conventional cell."], "values": {"band_gap_eV": 3.13, "gap_type": "direct", "valence_top_at": "near k = (0.49, 0, 0)", "conduction_bottom_at": "near k = (0.49, 0, 0)", "least_direct_gap_eV": 3.13, "band_gap_with_spin_orbit_eV": 3.12}, "structure": {"origin_choice": 2, "cell": {"a": 4.635, "b": 10.994, "c": 20.006}, "sites": [["K", "16g", 0.125, 0.125, 0.2986], ["Li", "8a", 0.125, 0.125, 0.125], ["Cu", "8b", 0.125, 0.125, 0.625], ["H", "32h", 0.0949, 0.2885, 0.8307]], "relaxed_in": "r²SCAN", "starting_structure": "a calculated one from the Alexandria database"}, "ground_state": {"method": "r²SCAN", "program": "dft", "energy_above_hull_meV_per_atom": 16, "band_gap_eV": 2.42, "magnetic_order": "none"}, "notes_on_the_results": {"notes": ["The gap with spin–orbit coupling is HSE06's, less the 0.01 eV that the coupling takes from the gap in r²SCAN on this structure."]}, "run_times": {"this_property": ["HSE06 single point with band energies (16 atoms, 75 k-points, bands at 6 k-points): 44 s on 16 vCPUs (Intel Xeon).", "r²SCAN+SOC single point with band energies (16 atoms, 48 k-points, with a search for the band edges over many further k-points): 6 s on 16 vCPUs (AMD EPYC).", "Together these used 13 vCPU-minutes.", "Of these, the runs added for a study of the band edges with spin–orbit coupling (methods run: r²SCAN+SOC) used 96 vCPU-seconds.", "A calculation may also rest on runs that weren't added for it."]}}